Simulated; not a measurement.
{"formula": "Ba3W2O9", "space_group": "R-3m", "property": "Seebeck coefficient against doping and temperature", "of": {"carriers": "holes"}, "method": {"name": "Boltzmann equation at a constant relaxation time, on r²SCAN's bands with spin–orbit coupling", "program": "The DFT code and BoltzTraP2 26.3.1", "known_error": "In our only tests with gaps over 1 eV in r²SCAN, on three oxides and TiCoSb, whose gaps reach 2.2 eV, it fell short of all 14 measured coefficients, typically by a third."}, "notes": ["BoltzTraP2 interpolated the bands from 113 k-points that symmetry leaves distinct, and misses further points near the edges by about 1 meV.", "Each mass is that of one parabolic band with as many holes and the same conductivity or Seebeck coefficient.", "The values without an axis are for grains of all orientations side by side.", "While one sign of carrier conducts, the coefficient depends on how the relaxation time changes with energy, and not on its length. The second set of values has scattering in proportion to the density of states, which in doped crystals missed measurements by more, nearly always falling short, and sometimes had the wrong sign.", "Doping only moves the Fermi level in the static crystal's bands, which is crude at 10²¹ per cm³. Phonon drag and polarons are left out, and whether the crystal can be so doped or so heated isn't calculated.", "The remaining notes are on the crystal's structure and ground state.", "In a wide-gap oxide of Ti, V, Nb, Ta, Mo or W, the gap in r²SCAN is typically 0 to 15% below the measured edge of absorption, by our tests."], "caution": "Some of these results are doubtful; see the notes after them.", "structure": {"cell": {"a": 5.742, "c": 20.9}, "sites": [["Ba", "3a", 0, 0, 0], ["Ba", "6c", 0, 0, 0.2122], ["W", "6c", 0, 0, 0.3944], ["O", "9e", 0.5, 0, 0], ["O", "18h", 0.1584, 0.8416, 0.5624]], "relaxed_in": "r²SCAN", "starting_structure": "a calculated one from the Open Quantum Materials Database"}, "values": {"net_doping_per_cm3": [1e+18, 1e+19, 1e+20, 1e+21], "seebeck_coefficient_microvolt_per_K": {"300 K": [782, 584, 386, 190], "600 K": [840, 642, 444, 246], "900 K": [870, 671, 473, 274]}, "seebeck_coefficient_with_scattering_by_density_of_states_microvolt_per_K": {"300 K": [762, 563, 366, 177], "600 K": [845, 646, 448, 253], "900 K": [877, 678, 480, 282]}, "seebeck_coefficient_by_axis_microvolt_per_K": {"a": {"300 K": [797, 599, 401, 207], "600 K": [856, 657, 459, 260], "900 K": [881, 683, 484, 285]}, "c": {"300 K": [745, 547, 348, 145], "600 K": [778, 580, 381, 178], "900 K": [803, 605, 406, 205]}}, "conductivity_over_relaxation_time_1e18_per_ohm_m_s": {"300 K": [0.0065, 0.065, 0.65, 6.1], "600 K": [0.0054, 0.054, 0.54, 5.2], "900 K": [0.0048, 0.048, 0.48, 4.7]}, "conductivity_over_relaxation_time_by_axis_1e18_per_ohm_m_s": {"a": {"300 K": [0.0069, 0.069, 0.69, 6.7], "600 K": [0.0065, 0.065, 0.65, 6.4], "900 K": [0.0061, 0.061, 0.61, 6.1]}, "c": {"300 K": [0.0058, 0.057, 0.57, 4.9], "600 K": [0.0032, 0.032, 0.31, 2.8], "900 K": [0.0021, 0.021, 0.21, 1.9]}}, "fermi_level_below_the_valence_band_top_eV": {"300 K": [-0.18, -0.12, -0.06, 0.01], "600 K": [-0.41, -0.29, -0.17, -0.04], "900 K": [-0.65, -0.47, -0.29, -0.1]}, "conductivity_mass_in_electron_masses": {"300 K": [4.3, 4.3, 4.4, 4.6], "600 K": [5.2, 5.2, 5.3, 5.4], "900 K": [5.9, 5.9, 5.9, 6.0]}, "seebeck_mass_in_electron_masses": {"300 K": [9.3, 9.3, 9.3, 8.8], "600 K": [7.3, 7.3, 7.3, 7.1], "900 K": [6.1, 6.1, 6.1, 5.9]}, "highest_power_factor_over_relaxation_time_1e10_W_per_m_K2_s": {"300 K": 22, "600 K": 31, "900 K": 35}, "doping_at_that_power_factor_per_cm3": {"300 K": 1e+21, "600 K": 1e+21, "900 K": 1e+21}, "seebeck_coefficient_at_that_power_factor_microvolt_per_K": {"300 K": 190, "600 K": 246, "900 K": 274}, "gap_of_these_bands_eV": 3.09}, "ground_state": {"method": "r²SCAN", "program": "dft", "energy_above_hull_meV_per_atom": 0, "magnetic_order": "none"}, "notes_on_the_results": {"notes": ["The bands have a gap of 3.09 eV, against a gap of 3.16 eV without spin–orbit coupling.", "Within 0.3 eV of their top, the valence bands have maxima at Γ (one valley), at Γ (one valley, 0.02 eV lower), at the zone-boundary point k = (0, 0, 1.5) (one valley, 0.03 eV lower), at the zone-boundary point k = (0, 0, 1.5) (one valley, 0.08 eV lower) and further off at other points. Here k is in the reciprocal axes of the conventional cell. Valleys with a barrier of under 15 meV between them count as one.", "The highest power factor is sought among the dopings of 10¹⁷ to 10²¹ per cm³ that give the coefficient the carriers' own sign, and leave the Fermi level within 0.5 eV of the gap. At 300, 600 and 900 K it is still rising at one of those limits."]}, "run_times": {"this_property": ["r²SCAN+SOC single point with band energies, 2 runs (14 atoms, 4×4×4 k-mesh): 13 s (bands at 28 k-points) and 31 s (bands at 113 k-points) on 16 vCPUs (AMD EPYC).", "BoltzTraP2, band interpolation and Boltzmann transport (14 atoms, 13 bands, 113 irreducible k-points): 6 s on 4 vCPUs (AMD EPYC).", "BoltzTraP2, band interpolation and search for valleys (14 atoms, 13 bands, 113 irreducible k-points): 3 s on 4 vCPUs (AMD EPYC).", "Together these used 12 vCPU-minutes."]}}